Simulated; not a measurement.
{"formula": "BaSnV2O8", "space_group": "C2/m", "property": "Bader charges", "method": {"name": "r²SCAN, with Bader's analysis of the density", "program": "our DFT code", "known_error": "In our tests on over 100 crystals, our DFT code's and VASP's mean charges of an element differed by 0.01 e in the median, and by about 0.3 e at most, in perchlorates, where our DFT code's match a calculation with all the electrons."}, "notes": ["Sites are numbered by element in the order of the structure's list, and are given only where an element's atoms differ by 0.05 e or more.", "A Bader charge is not an oxidation state: in a salt it's usually smaller, and in an alloy it also counts how the atoms share the space.", "Our own script averages the atoms' charges, and gives any maximum of the density on a bond between two like atoms of a non-metal or metalloid to those atoms.", "The values leave out spin–orbit coupling.", "The remaining notes are on the crystal's structure and ground state.", "In our tests on thirteen oxides of pentavalent V, the gap in r²SCAN was from 13% narrower than the measured one to 30% wider, and more often wider."], "structure": {"cell": {"a": 8.68, "b": 5.67, "c": 7.754, "beta": 93.83}, "sites": [["Ba", "2a", 0, 0, 0], ["Sn", "2c", 0, 0, 0.5], ["V", "4i", 0.3736, 0, 0.7109], ["O", "4i", 0.2324, 0, 0.55], ["O", "4i", 0.3087, 0, 0.9066], ["O", "8j", 0.0158, 0.2444, 0.3065]], "relaxed_in": "r²SCAN", "starting_structure": "a calculated one, made by putting other elements into a structure from the Materials Project or the Crystallography Open Database and relaxing it with the learned potential PET-OMat"}, "values": {"mean_charges_e": {"Ba": 1.71, "Sn": 2.67, "V": 2.27, "O": -1.12}, "charges_of_unlike_sites_e": {"O1": -1.08, "O2": -1.03, "O3": -1.18}, "mean_basin_volumes_Å3": {"Ba": 25.8, "Sn": 9.7, "V": 7.7, "O": 17.0}}, "ground_state": {"method": "r²SCAN", "program": "our DFT code", "energy_above_hull_meV_per_atom": 0, "magnetic_order": "none"}, "notes_on_the_results": {"notes": ["The basins leave out 2% of the cell, where the density is under 0.001 electrons per bohr³."]}, "run_times": {"this_property": ["Our DFT code, r²SCAN single point with Bader charges (12 atoms, 196 k-points): 21 s on 4 vCPUs (AMD EPYC)."]}}